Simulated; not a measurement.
{"material": "GaN with Sr on 25% of the cation sites and Si on 25% of the cation sites, stress-free", "series": ["GaN with 12 X on cation sites and 12 Si on cation sites, in a cell of 48 formula units, stress-free: the element X changes", "GaN with 12 Sr on cation sites and 12 X on cation sites, in a cell of 48 formula units, stress-free: the element X changes", "GaN with n Sr on cation sites and n Si on cation sites, in a cell of 48 formula units, stress-free: the number n changes"], "method": "Plane-wave PAW DFT in our DFT code, with static nuclei, in a neutral periodic cell of 48 formula units, Ga24Sr12Si12N48. Structures were searched with the learned potential PET-MAD, which also proposed the steps, and relaxed on r²SCAN+rVV10's forces at the k-point (¼, ¼, ¼). Values in r²SCAN, PBEsol and LDA are each relaxed again in that functional, on its own lattice, and HSE06's are single points on the r²SCAN+rVV10 structures. Energies, gaps and charges are taken on four k-points that include Γ, after a search for lower electronic states, which also tries spin in the main method, and in the others if the gap is narrow. A gap is between the last filled and the first empty level there, a defect's included. The smooth cutoff is centred at 570 eV, or 510 eV in HSE06. The cell's size and c/a are free, and it keeps its hexagonal or cubic shape. The cations are in one fixed quasi-random arrangement. Coordinations are Hoppe's effective ones, with their weighted bond lengths. The layered structure is the wurtzite's own cell, relaxed with each column's mean buckling held at zero, so it needn't be a minimum. Rock salt and zinc blende have a quasi-random arrangement of their own. Two cells' levels are lined up by the mean electrostatic potential at their N atoms. There is no vibrational, surface or interface energy.", "known_errors": ["The checks against measurements give mean differences, for r²SCAN+rVV10 unless another method is named. Our marks were set beforehand. A value's is in brackets, and changes between compositions or stresses have to be within 50% of their size, with 80% going the right way.", "The lattice constant a, against AlScN and GaScN films: 0.8% off on 13 values (mark 1%); the changes are 31% off; 9 of 9 go the right way. This met our marks.", "The ratio c/a, against AlScN, AlBN, GaScN and ZnMgO films: 0.9% off on 20 values (mark 1.5%); the changes are 33% off; 12 of 12 go the right way. This met our marks.", "The HSE06 gap, against AlScN, AlBN, AlYN and ZnMgO films: 12% off on 13 values (mark 10%); the changes are 39% off; 7 of 8 go the right way. This missed our marks.", "The dopant's share past which rock salt is lower than wurtzite, against where it first appears in films: 33% off on 4 values (mark 25%). This missed our marks. It's 49% against 35 to 40% in AlScN, 37% against 58% in ZnMgO, and 19% against 30% in AlCrN.", "Other dopants weren't checked, nor the effects of vacancies or strain.", "VASP's r²SCAN+rVV10 differs by 1% on 7 energies (of 339 meV per formula unit on average).", "In undoped crystals, on 33 energies (of 350 meV per formula unit on average), the differences from the RPA are 3% for r²SCAN+rVV10, 5% for r²SCAN, 9% for PBEsol, 6% for LDA and 4% for HSE06.", "A doped cell's stress-free phases are searched twice, the second time harder. So a lower form may remain.", "Another quasi-random arrangement of the dopants changed 36 energies between phases by 5% on average, and 27 meV per formula unit at most."], "changes": {"from": "GaN, stress-free", "the wurtzite phase's gap, in eV": {"r²SCAN+rVV10": -1.2, "r²SCAN": -1.19, "PBEsol": -1.08, "LDA": -1.18, "HSE06": -1.26, "methods_agree_on_the_sign": "yes"}, "the wurtzite phase's last filled and first empty levels, in eV": {"HSE06": [0.45, -0.82]}}, "phases": {"wurtzite": {"search": "PET-MAD relaxed 51 starts, of which 32 kept this phase, and r²SCAN+rVV10 refined 2.", "r²SCAN+rVV10": {"a_A": 3.341, "c_A": 5.264, "c_over_a": 1.576, "mean_u": 0.3849, "least_and_most_buckling_of_a_column_A": [0.1, 0.94], "volume_per_cation_site_A3": 25.44, "by_element": {"Ga": {"coordination": 3.8, "bond_A": 1.96, "bader_charge_e": 1.62}, "Sr": {"coordination": 4.3, "bond_A": 2.467, "bader_charge_e": 1.46}, "Si": {"coordination": 3.6, "bond_A": 1.751, "bader_charge_e": 3.09}, "N": {"coordination": 2.7, "bond_A": 1.86, "bader_charge_e": -1.95}}}, "r²SCAN": {"a_A": 3.351, "c_A": 5.278}, "PBEsol": {"a_A": 3.343, "c_A": 5.266}, "LDA": {"a_A": 3.311, "c_A": 5.219}, "gap_eV": {"r²SCAN+rVV10": 1.17, "r²SCAN": 1.17, "PBEsol": 0.81, "LDA": 0.95, "HSE06": 2.0}}, "layered hexagonal (held flat)": {"not_found": "In r²SCAN+rVV10 it distorted past our own limit of 0.40 Å rms. It ended 0.52 Å rms from that lattice's sites. That end lies at +327.9 meV per formula unit from the wurtzite phase."}, "rock salt": {"search": "PET-MAD relaxed 27 starts, of which 0 kept this phase, and r²SCAN+rVV10 refined 2.", "not_found": "In r²SCAN+rVV10 it distorted past our own limit of 0.40 Å rms. It ended 1.25 Å rms from that lattice's sites. That end lies at +179.0 meV per formula unit from the wurtzite phase."}, "zinc blende": {"search": "PET-MAD relaxed 27 starts, of which 0 kept this phase, and r²SCAN+rVV10 refined 2.", "not_found": "In r²SCAN+rVV10 it distorted past our own limit of 0.40 Å rms. It ended 0.48 Å rms from that lattice's sites. That end lies at +76.8 meV per formula unit from the wurtzite phase."}}, "r²SCAN+rVV10_structure_of_the_wurtzite_phase": {"cell_A": [[10.023, 0.0, 0.0], [0.0, 11.573, 0.0], [0.0, 0.0, 10.528]], "fractional_positions": {"Ga": "0.9983 0.9916 0.9873; 0.1700 0.2417 0.9939; 0.9964 0.0077 0.4970; 0.1559 0.2560 0.5083; 0.9783 0.1758 0.7489; 0.1468 0.4119 0.7452; 0.9808 0.6493 0.2568; 0.9952 0.4996 0.5064; 0.0075 0.6513 0.7546; 0.3438 0.1501 0.2524; 0.5042 0.4289 0.2283; 0.4902 0.2661 0.4898; 0.5268 0.9157 0.2516; 0.5324 0.9104 0.7576; 0.8178 0.2760 0.9925; 0.6817 0.0153 0.4954; 0.8357 0.2570 0.4981; 0.6691 0.1741 0.7383; 0.8313 0.4237 0.7444; 0.6742 0.5098 0.0153; 0.8138 0.9110 0.2634; 0.6563 0.5049 0.4984; 0.8572 0.7625 0.5060; 0.6858 0.6690 0.7471", "Sr": "0.9631 0.1522 0.2186; 0.1625 0.3748 0.2448; 0.1453 0.9121 0.2365; 0.1308 0.8986 0.7504; 0.3480 0.9915 0.9921; 0.3426 0.9853 0.4916; 0.3314 0.1574 0.7357; 0.5174 0.4053 0.7730; 0.3257 0.5021 0.9789; 0.3577 0.6959 0.7472; 0.7027 0.0216 0.0016; 0.8388 0.7604 0.9972", "Si": "0.9941 0.4929 0.0025; 0.1768 0.7352 0.0228; 0.1405 0.7346 0.5052; 0.5091 0.2660 0.0195; 0.5113 0.7476 0.0084; 0.2821 0.6288 0.2777; 0.3113 0.4927 0.5177; 0.5758 0.7719 0.5041; 0.6570 0.1793 0.2602; 0.8146 0.4271 0.2502; 0.6737 0.6727 0.2568; 0.8381 0.9345 0.7301", "N": "0.9288 0.9628 0.1455; 0.1869 0.1785 0.1580; 0.9988 0.1744 0.4442; 0.1636 0.4250 0.4659; 0.9589 0.0254 0.6690; 0.1287 0.2582 0.6898; 0.9856 0.1679 0.9416; 0.1166 0.4004 0.9526; 0.9546 0.4940 0.1735; 0.1583 0.6960 0.1915; 0.9952 0.6594 0.4423; 0.1298 0.8795 0.4712; 0.9887 0.4978 0.6908; 0.1443 0.7110 0.6613; 0.0493 0.6347 0.9484; 0.1409 0.8747 0.9898; 0.3669 0.9880 0.2316; 0.5093 0.2388 0.1962; 0.3228 0.1988 0.4323; 0.4783 0.4373 0.4507; 0.3566 0.9495 0.7309; 0.5246 0.2350 0.6570; 0.3626 0.2335 0.9458; 0.5316 0.4107 0.0322; 0.3438 0.5126 0.2126; 0.5536 0.7543 0.1764; 0.2815 0.6470 0.4402; 0.5553 0.8971 0.4335; 0.3122 0.4855 0.6823; 0.5629 0.7636 0.6583; 0.3426 0.7119 0.9886; 0.5538 0.8735 0.9368; 0.6723 0.0328 0.2310; 0.7783 0.2884 0.1890; 0.6702 0.1833 0.4273; 0.8294 0.4231 0.4209; 0.6848 0.0033 0.6880; 0.8242 0.2643 0.6868; 0.6495 0.2175 0.9261; 0.8378 0.4416 0.9392; 0.6796 0.5235 0.2127; 0.8232 0.7388 0.2306; 0.6590 0.6666 0.4264; 0.8371 0.9219 0.4437; 0.6956 0.5201 0.6739; 0.8475 0.7710 0.6933; 0.6187 0.6451 0.9262; 0.8705 0.9290 0.8819"}}, "run_times": ["one phase's search with PET-MAD, and its r²SCAN+rVV10 relaxations in our DFT code, 6 runs (96 atoms): 339 to 1,219 s each on 8 vCPUs (AMD EPYC 9755, Intel Xeon).", "one route's r²SCAN+rVV10 relaxations and elastic bands in our DFT code, with starts and steps from PET-MAD (96 atoms): 4,892 s on 8 vCPUs (AMD EPYC 9755).", "r²SCAN+rVV10 single points in our DFT code, with a search for lower electronic states and Bader charges (96 atoms): 1,010 s on 8 vCPUs (AMD EPYC 9755).", "the phases, bands and saddle relaxed again in r²SCAN, in our DFT code, with steps from PET-MAD (96 atoms): 1,030 s on 8 vCPUs (AMD EPYC 9755).", "r²SCAN single points in our DFT code, with a search for lower electronic states (96 atoms): 55 s on 8 vCPUs (AMD EPYC 9755).", "the phases, bands and saddle relaxed again in PBEsol, in our DFT code, with steps from PET-MAD (96 atoms): 1,216 s on 8 vCPUs (AMD EPYC 9755).", "PBEsol single points in our DFT code, with a search for lower electronic states (96 atoms): 194 s on 8 vCPUs (AMD EPYC 9755).", "the phases, bands and saddle relaxed again in LDA, in our DFT code, with steps from PET-MAD (96 atoms): 1,599 s on 8 vCPUs (AMD EPYC 9755).", "LDA single points in our DFT code, with a search for lower electronic states (96 atoms): 154 s on 8 vCPUs (AMD EPYC 9755).", "HSE06 single points in our DFT code, with a search for lower electronic states, 2 runs (96 atoms): 29 to 76 s each on one H100."]}